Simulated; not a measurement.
{"formula": "C4H12N2O13Sr2", "space_group": "P-1", "property": "refractive index and optical absorption", "method": {"name": "r²SCAN+rVV10 by independent particles, moved to HSE06's gap, without excitons, local fields, phonons or spin–orbit coupling", "program": "dft", "known_error": "In our tests on 54 crystals with direct gaps over 1.2 eV, it missed the refractive index measured below the gap by 3% on average, while Abbe numbers were about a quarter too high, and absorption near the edge was often only half the measured."}, "notes": ["The nitrate ion also absorbs light near 4.1 eV, by an excitation within the ion, which a band gap leaves out (in water at 303 nm: Holliman et al., 2017, Sci. Rep. 7, 11105).", "Coordinates of k are in the reciprocal axes of the conventional cell.", "The remaining notes are on the crystal's structure and ground state.", "The gap in r²SCAN+rVV10 is typically 20 to 30% too narrow, by our tests."], "caution": "The crystal's structure or ground state is in some doubt; see the notes after the results.", "structure": {"cell": {"a": 7.407, "b": 7.914, "c": 12.405, "alpha": 107.38, "beta": 93.18, "gamma": 88.19}, "sites": [["Sr", "2i", 0.0181, 0.0631, 0.1749], ["Sr", "2i", 0.4544, 0.8554, 0.3282], ["C", "2i", 0.0709, 0.2665, 0.5251], ["C", "2i", 0.1752, 0.1036, 0.4622], ["C", "2i", 0.3271, 0.8742, 0.039], ["C", "2i", 0.4774, 0.7651, 0.9736], ["O", "2i", 0.0644, 0.3574, 0.1231], ["O", "2i", 0.0547, 0.2752, 0.8909], ["O", "2i", 0.1334, 0.0258, 0.3591], ["O", "2i", 0.1987, 0.9322, 0.9876], ["O", "2i", 0.2093, 0.3676, 0.2804], ["O", "2i", 0.2256, 0.5873, 0.2093], ["O", "2i", 0.2313, 0.709, 0.7086], ["O", "2i", 0.2874, 0.9889, 0.7496], ["O", "2i", 0.3056, 0.0488, 0.5135], ["O", "2i", 0.3303, 0.903, 0.145], ["O", "2i", 0.3289, 0.3855, 0.7806], ["O", "2i", 0.4468, 0.6145, 0.4232], ["O", "2i", 0.4732, 0.7975, 0.6496], ["N", "2i", 0.1682, 0.4388, 0.2051], ["N", "2i", 0.3315, 0.8301, 0.7021], ["H", "2i", 0.0559, 0.67, 0.1314], ["H", "2i", 0.0409, 0.7029, 0.527], ["H", "2i", 0.0208, 0.2461, 0.6013], ["H", "2i", 0.1633, 0.3781, 0.5521], ["H", "2i", 0.0676, 0.3229, 0.9729], ["H", "2i", 0.2274, 0.3591, 0.8195], ["H", "2i", 0.2949, 0.4867, 0.7549], ["H", "2i", 0.37, 0.5134, 0.389], ["H", "2i", 0.442, 0.6438, 0.5048], ["H", "2i", 0.4398, 0.6256, 0.9485], ["H", "2i", 0.4975, 0.8003, 0.8966], ["H", "2i", 0.3982, 0.2186, 0.9736]], "relaxed_in": "r²SCAN+rVV10", "starting_structure": "a measured one from the Crystallography Open Database"}, "values": {"refractive_index_at_long_wavelengths": 1.55, "electronic_permittivity": 2.41, "refractive_index_at_589_nm": 1.57, "refractive_index_at_589_nm_by_polarisation": {"at 24° from a": 1.54, "nearly perpendicular to the ac plane": 1.57, "at 26° from c": 1.59}, "birefringence_at_long_wavelengths": 0.053, "birefringence_at_589_nm": 0.055, "abbe_number": 52, "onset_of_direct_absorption_at_1_per_μm_eV": 5.35, "onset_above_band_gap_eV": 0.38, "onset_of_direct_absorption_at_10_per_μm_eV": 6.69, "direct_absorption_at_589_nm_per_μm": 0, "efficiency_of_an_ideal_solar_cell_0.5_μm_thick_by_direct_absorption_percent": 0.0}, "ground_state": {"method": "r²SCAN+rVV10", "program": "dft", "energy_above_hull_meV_per_atom": 336, "magnetic_order": "none"}, "notes_on_the_results": {"notes": ["Every transition is moved up by 1.42 eV, which makes the least direct gap 4.98 eV, as in HSE06. That is also its band gap, to within 0.02 eV.", "The transition across r²SCAN+rVV10's least direct gap, at the zone-boundary point k = (0.5, 0, −0.5), is forbidden or nearly so: its Kane energy 2|p|²/m is under 0.01 eV. The first transition at that point whose mean Kane energy is 1 eV or more lies 2.19 eV higher.", "Direct absorption that is under 1 per μm, but can still matter in a thick piece, begins at the least direct gap of 4.98 eV.", "Some polarisation reaches 1 per μm at 5.30 eV, and at 5.50 eV all of them do, a spread of 0.20 eV. The first polarisation lies at 37° from b and the last at 23° from a, 87° apart.", "Up to 12 eV, the mean ε₂, smoothed by 0.1 eV, has peaks of 4.9 at 7.2 eV, 1.2 at 8.5 eV and 2.2 at 10.4 eV.", "The onsets share the error of HSE06's gap. In our tests on crystals other than halides to which it gave 4 to 6 eV, HSE06 missed 14 measured band gaps by 0.4 eV on average, nearly always too narrow, and 28 edges of absorption by as much, either way.", "The remaining notes are on the crystal's structure and ground state.", "Its volume ends 7% smaller than in the measured structure from which it began."]}, "run_times": {"this_property": ["HSE06 single point with band energies (66 atoms, 12 k-points, bands at 6 k-points): 36 s on 32 vCPUs (AMD EPYC).", "r²SCAN+rVV10 single point with independent-particle optics (66 atoms, 24 k-points, 320 bands, k·p interpolation between the k-points): 57 s on 16 vCPUs (AMD EPYC).", "r²SCAN+rVV10 single point with independent-particle optics (66 atoms, 24 k-points, 1 k-point for the optics, 121 empty bands): 47 s on 16 vCPUs (AMD EPYC).", "Together these used 47 vCPU-minutes."]}}